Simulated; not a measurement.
{"formula": "Zr4Zn3Al", "space_group": "P4/mmm", "property": "orbital make-up of the electronic states", "method": {"name": "r²SCAN, with Löwdin's projections of the states", "program": "our DFT code", "known_error": "In our tests on 61 crystals, our DFT code and VASP agreed within 0.05 eV on a centre and 1 point on a share nine times in ten, but another choice of orbitals often changes a share by 10 to 60% of itself, and typically moves a centre by 0.1 eV, or by 0.3 for an early metal's d and 0.7 for a metal's p."}, "notes": ["Our DFT code projects the states on free atoms' orbitals, made orthogonal by Löwdin's method, and our own script averages over energy, so counts and shares are approximate.", "A shell's centre is the mean energy of the middle 80% of its filled states, over all its element's atoms, and its marks are the means around their 10% and 90% points. Its count includes its share of the bonds, so a formally empty shell has one too.", "In our tests against measurement (in arXiv:1505.05245 and arXiv:2007.11150), r²SCAN put the d states of Zn and Cd 1.6 to 3.2 eV too high.", "Energies are from the Fermi level, and states are counted down to −17 eV. A shell may have gaps between its marks, so its centre is a mean and needn't be a level. Weight in a distant band can pull a mark far out, and the centre too.", "Densities of states are of both spins, and are converged to about 5%, except beside narrow peaks and in dips. Those at the Fermi level are averaged over about 0.1 eV, so beside a steep edge they take in its tail.", "The rest of the states lies in shells that aren't named, such as most elements' outer s, or in no orbital, as between the atoms. Most metals' empty p shells aren't projected on, so their neighbours' counts and shares take in part of that weight."], "structure": {"cell": {"a": 3.116, "c": 15.274}, "sites": [["Zr", "2g", 0, 0, 0.1232], ["Zr", "2g", 0, 0, 0.3701], ["Zn", "1c", 0.5, 0.5, 0], ["Zn", "2h", 0.5, 0.5, 0.2452], ["Al", "1d", 0.5, 0.5, 0.5]], "relaxed_in": "r²SCAN", "starting_structure": "a calculated one from the Alexandria database"}, "values": {"filled_shells": {"Zr 4d": {"electrons_per_atom": 3.4, "centre_eV": -1.71, "lower_mark_eV": -4.8, "upper_mark_eV": -0.3}, "Zn 3d": {"electrons_per_atom": 9.9, "centre_eV": -7.25, "lower_mark_eV": -7.4, "upper_mark_eV": -7.0}, "Al 3p": {"electrons_per_atom": 2.3, "centre_eV": -2.72, "lower_mark_eV": -5.9, "upper_mark_eV": -1.0}}, "states_at_the_fermi_level_per_eV_per_atom": 0.58, "mean_states_per_eV_per_atom_in_ranges_from_the_fermi_level": {"−1.5 to 0 eV": 0.78, "−0.3 to 0 eV": 0.62, "0 to 0.3 eV": 0.7, "0 to 1.5 eV": 0.57}, "shares_at_the_fermi_level_percent": {"Zr 4d": 80, "Al 3p": 4, "Zn 3d": 1, "the rest": 16}, "states_at_the_fermi_level_per_eV_per_atom_of_its_element": {"Zr 4d": 0.92, "Zn 3d": 0.011, "Al 3p": 0.16}}, "ground_state": {"method": "r²SCAN", "program": "our DFT code", "energy_above_hull_meV_per_atom": 46, "magnetic_order": "none"}, "notes_on_the_results": {"notes": ["Within 1.5 eV of the Fermi level the density of states, per eV and atom and averaged over about 0.1 eV, is highest (1.03) at −0.60 eV. It stays above half of that from −2.48 to +0.88 eV, which reaches beyond those 1.5 eV. Within 1.5 eV of the Fermi level it is lowest (0.36) at +1.20 eV."]}, "run_times": {"this_property": ["Our DFT code, r²SCAN single point with density of states (8 atoms, 363 k-points, 2,205-point k-mesh for the density of states): 12 s on 16 vCPUs (AMD EPYC)."]}}